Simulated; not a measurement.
{"conductor": "RhAl (CsCl type)", "space_group": "Pm-3m (221)", "shape": "a free-standing wire along [100]", "atoms_in_the_bare_cut's_repeat": "Al3Rh3", "nominal_diameter_nm_at_r²SCAN's_lattice": 0.58, "series": ["The wires of RhAl (CsCl type) along [100]"], "about": "The ballistic conductance counts the channels that are open along the current, with the atoms at rest. It's the most that this perfect periodic structure could pass, with ideal contacts, and isn't a resistivity: a real line conducts far less once it's longer than a mean free path, and roughness can scatter its surface's states most.", "method": "Plane-wave PAW DFT in VASP, in r²SCAN, PBEsol, RPBE and PBEsol+SOC, at 450 eV, with the datasets Al and Rh_pv, about 11 Å of vacuum and no dipole correction. The structure is r²SCAN's, and in PBEsol and RPBE it's scaled evenly to that method's own bulk volume, without being relaxed again. PBEsol+SOC adds spin–orbit coupling to PBEsol's converged potential, without further self-consistency. The self-consistent run, which gives the work function, has a Gaussian smearing of 0.06 eV, and k-points that span 60 Å or more. In its fixed potential we took the bands and their slopes at 106 k-points in r²SCAN, on a mesh that is 7 times as fine near the Fermi level. Our own script then continued each level linearly across its cell of that mesh, found the chemical potential at 300 K, and averaged the number of open channels over the electrons' energies. The bulk's values are calculated likewise, along the same direction. The nominal diameter and cross-section are those of a cylinder that holds the conductor's atoms at the bulk's mean volume for an atom. The excess energy is at 0 K, over as much of the bulk crystal as its atoms make. 1 fΩ m² is 10⁻¹⁵ Ω m², and one quantum is 77.5 µS.", "structure_found_by": "Of the round cuts of about this diameter through the crystal, we took the one that breaks the fewest bonds for its girth and keeps near the formula, by a count of bonds and not by DFT. It keeps r²SCAN's bulk lattice along its axis, in the shortest repeat. PBEsol relaxed all its atoms, both as cut and from a shaken start with no symmetry. The shaken one ended no lower, to within 4 meV, so r²SCAN then relaxed the other. Longer repeats and other packings weren't searched, so it needn't be the lowest form, and a real wire might reconstruct or break up. r²SCAN's relaxation has 0.1 eV of smearing, and k-points that span 40 Å or more. With those it also tried a start with parallel moments and one with mixed signs. No moment of 0.1 μB stayed that lowers the cell by 3 meV, so the final runs start with no spin. r²SCAN was also searched again with its final run's settings, from parallel and mixed moments, and the lowest settled state is taken if it's over 3 meV lower, in that method alone and with no further relaxation.", "tests": "Our sums gave free electrons' exact conductance within 1% in one, two and three dimensions, but they can miscount at a node or a small gap, usually upwards, unless the mesh there is very fine. Several metals' bulk conductances are within about 1% of those that a second code, our DFT code, gave by another method, and CoSi's and CuAl2's within 3%. A finer mesh moved most tested bulks' by at most about 1%. In six wires, of Cu, Ru, Mo, NiAl, CoSi and NbAs, a cutoff of 600 eV, 5 Å more vacuum or denser k-points in the self-consistent run moved r²SCAN's conductance by at most 1.3%, its excess energy by 0.2% and its work function by 0.09 eV (2%). Two other settings matter more. ", "lab_check": "The conductance hasn't been checked against measurements. The work functions missed our check, on 24 clean faces of ten elements, in films of 1.5 nm or more, against Derry, Kern and Worth's recommended values (as arXiv:1902.07811 quotes them). On average r²SCAN's were 0.28 eV (5.9%) off, PBEsol's 0.20 eV (4.2%) and RPBE's 0.41 eV (8.7%), mostly too low, where our mark was 5%. Their changes between faces were 38 to 43% off, against a mark of 35%, though about 89% had the right sign.", "results": {"r²SCAN": {"ballistic_conductance_along": {"[100]": {"in_quanta_of_2e2_over_h": 3.05, "per_area_of_the_cross_section_per_fOhm_m2": 0.889, "the_bulk's_per_fOhm_m2": 0.469, "over_the_bulk's": 1.9, "quanta_with_the_chemical_potential_shifted_by_eV": {"-0.2": 3.87, "-0.1": 3.1, "+0.1": 3.36, "+0.2": 3.02}, "conductivity_over_the_bulk's_if_all_states_had_one_lifetime": 1.41}}, "density_of_states_at_the_chemical_potential_per_eV_and_atom_of_the_conductor": 0.43, "the_bulk's_density_of_states": 0.217, "work_function_eV": 4.01, "excess_energy_eV_per_atom": 1.425, "excess_energy_per_nominal_surface_J_m2": 2.52}, "PBEsol": {"lengths_scaled_by": 0.9982, "ballistic_conductance_along": {"[100]": {"in_quanta_of_2e2_over_h": 3.28, "per_area_of_the_cross_section_per_fOhm_m2": 0.96, "the_bulk's_per_fOhm_m2": 0.482, "over_the_bulk's": 1.99, "quanta_with_the_chemical_potential_shifted_by_eV": {"-0.2": 3.85, "-0.1": 3.12, "+0.1": 3.73, "+0.2": 3.07}, "conductivity_over_the_bulk's_if_all_states_had_one_lifetime": 1.43}}, "density_of_states_at_the_chemical_potential_per_eV_and_atom_of_the_conductor": 0.623, "the_bulk's_density_of_states": 0.233, "work_function_eV": 4.11, "excess_energy_eV_per_atom": 1.475, "excess_energy_per_nominal_surface_J_m2": 2.61}, "RPBE": {"lengths_scaled_by": 1.0138, "ballistic_conductance_along": {"[100]": {"in_quanta_of_2e2_over_h": 3.19, "per_area_of_the_cross_section_per_fOhm_m2": 0.906, "the_bulk's_per_fOhm_m2": 0.479, "over_the_bulk's": 1.89, "quanta_with_the_chemical_potential_shifted_by_eV": {"-0.2": 3.8, "-0.1": 3.08, "+0.1": 3.43, "+0.2": 3.01}, "conductivity_over_the_bulk's_if_all_states_had_one_lifetime": 1.32}}, "density_of_states_at_the_chemical_potential_per_eV_and_atom_of_the_conductor": 0.611, "the_bulk's_density_of_states": 0.254, "work_function_eV": 3.95, "excess_energy_eV_per_atom": 1.202, "excess_energy_per_nominal_surface_J_m2": 2.07}, "PBEsol+SOC": {"lengths_scaled_by": 0.9982, "ballistic_conductance_along": {"[100]": {"in_quanta_of_2e2_over_h": 3.3, "per_area_of_the_cross_section_per_fOhm_m2": 0.966, "the_bulk's_per_fOhm_m2": 0.478, "over_the_bulk's": 2.02, "quanta_with_the_chemical_potential_shifted_by_eV": {"-0.2": 3.82, "-0.1": 3.1, "+0.1": 3.73, "+0.2": 3.07}, "conductivity_over_the_bulk's_if_all_states_had_one_lifetime": 1.42}}, "density_of_states_at_the_chemical_potential_per_eV_and_atom_of_the_conductor": 0.642, "the_bulk's_density_of_states": 0.234}}, "agreement_on_the_conductance_per_area": {"[100]": {"range_across_methods_as_percent_of_their_mean": 8, "it_is": "above the bulk's in every method"}}, "inside_the_wire": {"about": "In r²SCAN. The shares of the conductance along [100] weigh each state by its projections on the atoms' spheres, which favour d orbitals.", "a_bond_joins_atoms_of_the_ideal_cut_within_A": 3.09, "percent_of_the_bulk's_bonds_lost": 43, "mean_change_in_a_bond's_length_percent": -3.3, "widest_distance_across_between_nuclei_A": 4.4, "percent_of_atoms_that_lost_a_bond": 100, "percent_of_the_conductance_on_those": 100}, "structure_in_r²SCAN": {"repeat_A": [[2.9774, 0.0, 0.0]], "currents'_directions": {"[100]": [1.0, 0.0, 0.0]}, "atoms_A": [["Rh", 0.0, 3.169, 6.042], ["Al", 1.489, 4.668, 7.541], ["Al", 1.489, 1.876, 7.497], ["Rh", 0.0, 3.209, 8.877], ["Al", 1.489, 4.624, 4.75], ["Rh", 0.0, 6.004, 6.083]]}, "run_times": ["r²SCAN relaxation of a bulk crystal, in VASP, 2 runs (2 atoms): 19 to 41 s each on 16 vCPUs (AMD EPYC, Intel Xeon).", "r²SCAN bands of a bulk crystal, in VASP (2 atoms): 330 s on 16 vCPUs (AMD EPYC).", "PBEsol relaxation of a bulk crystal, in VASP, 2 runs (2 atoms): 8 to 13 s each on 16 vCPUs (AMD EPYC).", "PBEsol bands of a bulk crystal, in VASP (2 atoms): 99 s on 16 vCPUs (AMD EPYC).", "RPBE relaxation of a bulk crystal, in VASP, 2 runs (2 atoms): 7 to 17 s each on 16 vCPUs (Intel Xeon).", "RPBE bands of a bulk crystal, in VASP (2 atoms): 109 s on 16 vCPUs (AMD EPYC).", "PBEsol bands with spin–orbit coupling of a bulk crystal, in VASP (2 atoms): 433 s on 16 vCPUs (AMD EPYC).", "PBEsol relaxation of a wire, in VASP, 2 runs (6 atoms): 31 to 47 s each on 16 vCPUs (AMD EPYC, Intel Xeon).", "r²SCAN relaxation of a wire, in VASP (6 atoms): 124 s on 16 vCPUs (AMD EPYC).", "r²SCAN single point of a wire, in VASP, 4 runs (6 atoms): 137 to 434 s each on 16 vCPUs (AMD EPYC, Intel Xeon).", "r²SCAN bands of a wire, in VASP (6 atoms): 435 s on 16 vCPUs (AMD EPYC).", "r²SCAN single point of a bulk crystal, in VASP (2 atoms): 47 s on 16 vCPUs (Intel Xeon).", "PBEsol bands of a wire, in VASP (6 atoms): 168 s on 16 vCPUs (Intel Xeon).", "PBEsol single point of a bulk crystal, in VASP (2 atoms): 13 s on 16 vCPUs (Intel Xeon).", "RPBE bands of a wire, in VASP (6 atoms): 230 s on 16 vCPUs (AMD EPYC).", "RPBE single point of a bulk crystal, in VASP (2 atoms): 14 s on 16 vCPUs (Intel Xeon).", "PBEsol bands with spin–orbit coupling of a wire, in VASP (6 atoms): 594 s on 16 vCPUs (AMD EPYC)."]}